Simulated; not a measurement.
{"formula": "MnPd2Au3", "space_group": "Fddd", "property": "Bader charges", "method": {"name": "r²SCAN, with Bader's analysis of the density", "program": "our DFT code", "known_error": "In our tests on over 100 crystals, our DFT code's and VASP's mean charges of an element differed by 0.01 e in the median, and by about 0.3 e at most, in perchlorates, where our DFT code's match a calculation with all the electrons."}, "notes": ["A Bader charge is not an oxidation state: in a salt it's usually smaller, and in an alloy it also counts how the atoms share the space.", "Our own script averages the atoms' charges, and gives any maximum of the density on a bond between two like atoms of a non-metal or metalloid to those atoms.", "Electrons between the atoms, as in an electride, count as an atom's unless the density has a maximum there.", "The values leave out spin–orbit coupling.", "The remaining notes are on the crystal's structure and ground state.", "r²SCAN can give a metal moments that are too large, or that the real one lacks, and can choose the wrong order."], "values": {"mean_charges_e": {"Mn": 1.04, "Pd": -0.17, "Au": -0.23}, "mean_basin_volumes_Å3": {"Mn": 11.2, "Pd": 16.3, "Au": 17.9}}, "structure": {"origin_choice": 2, "cell": {"a": 5.679, "b": 8.03, "c": 17.104}, "sites": [["Mn", "8a", 0.125, 0.125, 0.125], ["Pd", "16g", 0.125, 0.125, 0.2924], ["Au", "8b", 0.125, 0.125, 0.625], ["Au", "16g", 0.125, 0.125, 0.4575]], "relaxed_in": "r²SCAN", "starting_structure": "a calculated one from the Alexandria database"}, "ground_state": {"method": "r²SCAN", "program": "our DFT code", "energy_above_hull_meV_per_atom": 48, "magnetic_order": "antiferromagnetic"}, "run_times": {"this_property": ["Our DFT code, r²SCAN single point with Bader charges (24 atoms, 216 k-points, spin-polarised): 2.2 min on 16 vCPUs (AMD EPYC)."]}}